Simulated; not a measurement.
{"formula": "CuAsTe", "space_group": "Pnma", "property": "Bader charges", "method": {"name": "r²SCAN, with Bader's analysis of the density", "program": "our DFT code", "known_error": "In our tests on over 100 crystals, our DFT code's and VASP's mean charges of an element differed by 0.01 e in the median, and by about 0.3 e at most, in perchlorates, where our DFT code's match a calculation with all the electrons."}, "notes": ["A Bader charge is not an oxidation state: in a salt it's usually smaller, and in an alloy it also counts how the atoms share the space.", "Our own script averages the atoms' charges, and gives any maximum of the density on a bond between two like atoms of a non-metal or metalloid to those atoms.", "Electrons between the atoms, as in an electride, count as an atom's unless the density has a maximum there.", "The values leave out spin–orbit coupling.", "The remaining notes are on the crystal's structure and ground state.", "r²SCAN puts Cu's and Ag's filled d levels too high, so such a compound's gap is typically 0.6 to 1.1 eV too narrow, and can close."], "values": {"mean_charges_e": {"Cu": 0.2, "As": -0.02, "Te": -0.18}, "mean_basin_volumes_Å3": {"Cu": 16.4, "As": 24.5, "Te": 33.2}}, "structure": {"cell": {"a": 12.345, "b": 4.21, "c": 5.704}, "sites": [["Cu", "4c", 0.1635, 0.25, 0.1125], ["As", "4c", 0.0173, 0.25, 0.3758], ["Te", "4c", 0.3353, 0.25, 0.3639]], "relaxed_in": "r²SCAN", "starting_structure": "a calculated one from the Materials Project"}, "ground_state": {"method": "r²SCAN", "program": "our DFT code", "energy_above_hull_meV_per_atom": 0, "magnetic_order": "none"}, "run_times": {"this_property": ["Our DFT code, r²SCAN single point with Bader charges (12 atoms, 288 k-points): 46 s on 4 vCPUs (AMD EPYC)."]}}